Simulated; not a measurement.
{"formula": "Hf2Ru5InB2", "space_group": "P4/mbm", "property": "Mössbauer parameters", "of": {"nucleus": "99Ru"}, "method": {"name": "r²SCAN", "program": "dft", "known_error": "In our tests its isomer shifts missed 11 measured ones by 0.06 mm/s on average, of a range of 1.9."}, "notes": ["The parameters are for atoms at rest. Velocities are for the γ ray of 89.4 keV. The coupling is eQVzz, for the excited level's tabulated quadrupole moment Q of +231 mb (Stone, IAEA, INDC(NDS)-0833, 2021). A site's number counts its element's sites in the structure's order.", "The isomer shift is against Ru metal, from the density at the nucleus by a straight line that is fitted to the measured shifts of 11 sites. Four of those are complex ions, which we calculated in salts of our own choice. We haven't compared this nucleus's calculated couplings with measured ones.", "Spin–orbit coupling is left out, which can move the gradients at and beside Hf and In. In our tests it moved some heavy elements' by next to nothing, and Bi's in Bi₂Se₃ by over half."], "caution": "Some of these results are doubtful; see the notes after them.", "structure": {"cell": {"a": 9.45, "c": 3.094}, "sites": [["Hf", "4g", 0.1755, 0.6755, 0], ["Ru", "2c", 0, 0.5, 0.5], ["Ru", "8j", 0.0717, 0.2225, 0.5], ["In", "2a", 0, 0, 0], ["B", "4g", 0.3775, 0.8775, 0]], "relaxed_in": "r²SCAN", "starting_structure": "a calculated one from the Alexandria database"}, "values": {"sites": {"Ru1": {"isomer_shift_mm_per_s": -0.13, "quadrupole_coupling_mm_per_s": -0.48, "Vzz_1e21_V_per_m2": -6.2, "asymmetry": 0.33, "Vzz_axis": "at right angles to c"}, "Ru2": {"isomer_shift_mm_per_s": -0.32, "quadrupole_coupling_mm_per_s": 0.1}}, "mean_isomer_shift_mm_per_s": -0.28}, "ground_state": {"method": "r²SCAN", "program": "dft", "energy_above_hull_meV_per_atom": 0, "magnetic_order": "none"}, "notes_on_the_results": {"notes": ["At Ru2, a coarser mesh of k-points changes the quadrupole coupling by 0.03 mm/s.", "So its gradient, in 10²¹ V/m², isn't given as a value: Vzz = +1.25 along c and η = 0.56.", "By Löwdin's projections, Ru1's d orbitals hold 7.26 electrons, and dxy + dx²−y² − (dxz + dyz)/2 − dz² is +0.18, with z along the axis of Vzz; Ru2's d orbitals hold 7.37 electrons, and dxy + dx²−y² − (dxz + dyz)/2 − dz² is +0.05, with z along the axis of Vzz. These counts move charge from anions to cations, so they compare only between sites with like neighbours, and to about 0.03 electron. A positive imbalance makes Vzz more positive, but uneven p orbitals, which aren't counted, often outweigh it."]}, "run_times": {"this_property": ["r²SCAN single point with electric field gradients, 2 runs (20 atoms): 20 s (650 k-points) and 37 s (324 k-points) on 16 vCPUs.", "r²SCAN single point (20 atoms, 324 k-points): 32 s on 16 vCPUs (Intel Xeon).", "Together these used 24 vCPU-minutes."]}}